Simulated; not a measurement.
{"formula": "Hf2SbAs", "space_group": "R3m", "property": "relaxed structure and formation energy", "method": {"name": "r²SCAN", "program": "dft", "known_error": "On compounds other than oxides and halides in our tests, it missed measured formation enthalpies by 0.06 eV per atom and volumes by 1.6% on average. Its competing phases and elements may have used any of our builds. Put on one zero, their energies agreed within 0.13 meV per atom in nine of ten, but about one magnetic run in fifty ended in another state."}, "notes": ["A learned potential took the relaxation's first steps, and DFT finished it. No distortion of lower symmetry was looked for, except any that an order of spins or orbitals brings, so the crystal may be unstable against one.", "The values with spin–orbit coupling rest on a further run, with no atom moved. All the others leave it out.", "The hull is built from a list of measured and predicted phases of these elements, in the same method. Most of those were relaxed by a learned potential and then loosely by DFT, which in a few left the potential's cell as it was.", "In our tests the cohesive energies of 22 transition metals missed by 0.4 eV per atom on average, and a compound carries its elements' errors in proportion.", "The states at the Fermi level are averaged over about 0.1 eV.", "A label such as Hf1 counts that element's sites, in the structure's order."], "caution": "Some of these results are doubtful; see the notes after them.", "structure": {"cell": {"a": 3.845, "c": 20.312}, "sites": [["Hf", "3a", 0, 0, 0], ["Hf", "3a", 0, 0, 0.1885], ["Sb", "3a", 0, 0, 0.4268], ["As", "3a", 0, 0, 0.5959]], "relaxed_in": "r²SCAN", "before_relaxation": {"source": "a calculated one from the Alexandria database", "space_group": "R3m", "cell": {"a": 3.855, "c": 20.417}, "sites": [["Hf", "3a", 0, 0, 0], ["Hf", "3a", 0, 0, 0.1888], ["Sb", "3a", 0, 0, 0.4272], ["As", "3a", 0, 0, 0.5958]]}}, "values": {"formation_energy_eV_per_atom": -0.868, "energy_above_hull_meV_per_atom": 52, "cohesive_energy_eV_per_atom": 5.4, "band_gap_eV": 0.0, "states_at_fermi_level_per_eV_per_atom": 0.06, "unenhanced_sommerfeld_coefficient_mJ_per_K2_per_mol_of_atoms": 0.15, "density_g_per_cm3": 10.6, "volume_Å3_per_atom": 21.67, "magnetic_order": "none", "formation_energy_with_spin_orbit_eV_per_atom": -0.87, "band_gap_with_spin_orbit_eV": 0.0, "states_at_fermi_level_with_spin_orbit_per_eV_per_atom": 0.05, "dimensions_of_bonding": 3, "is_polar": true, "nearest_neighbours_Å": {"Hf–As": 2.64, "Hf–Sb": 2.92}, "neighbours": {"Hf1": "3 As at 2.64 Å, 3 Sb at 2.92 Å and 3 Hf at 3.69 Å", "Hf2": "3 As at 2.68 Å, 3 Sb at 2.94 Å and 3 Hf at 3.69 Å", "Sb": "6 Hf (3 at 2.92 and 3 at 2.94 Å) [trigonal prism]", "As": "6 Hf (3 at 2.64 and 3 at 2.68 Å) [AsHf₆ octahedron]"}, "shortest_distances_of_other_pairs_Å": {"Sb–Sb": 3.85}, "lowest_mixture_of_other_formulas": [{"formula": "HfAs", "space_group": "P6_3/mmc", "share_of_atoms": 0.5, "formation_energy_eV_per_atom": -1.151, "structure_is_from": "the Materials Project"}, {"formula": "HfSb", "space_group": "Cmcm", "share_of_atoms": 0.5, "formation_energy_eV_per_atom": -0.624, "structure_is_from": "the Materials Project"}], "energy_above_that_mixture_meV_per_atom": 19}, "notes_on_the_results": {"notes": ["Through its 3 As, each Hf shares edges with 3 Hf, and corners with 9 Hf (Hf–As–Hf 92 to 179°). That count leaves out Sb.", "The formation energy is relative to hcp Hf, rhombohedral Sb and black As (not its usual form).", "The crystal lies 52 meV per atom above another structure of this formula, one built by analogy with a form of Hf₂SbP, in space group P6_3/mmc. That structure has a formation energy of −0.921 eV per atom and 21.7 Å³ per atom, and is listed with 8 atoms in its primitive cell. On its own mesh of k-points, that structure's gap is zero in r²SCAN.", "No lower state came from starting with parallel spins.", "It has no gap, as the valence and conduction bands overlap, by at least 0.28 eV.", "With spin–orbit coupling it has no gap, as the valence and conduction bands overlap by at least 0.23 eV. Without it there is none, as they overlap by at least 0.28 eV. The two overlaps come from different k-points, so a change in them needn't all be the coupling's."]}, "run_times": {"relaxation_and_ground_state": ["The learned potential PET-MAD, first guess at the structure, which DFT may not use (4 atoms): 10 s on 4 vCPUs (AMD EPYC).", "r²SCAN single point, 4 runs (4 atoms): from 10 s (400 k-points, light settings) to 16 s (400 k-points, spin-polarised, light settings) on 4 vCPUs (Intel Xeon), summing to 50 s.", "r²SCAN relaxation (4 atoms, 500 k-points, 4 steps): 19 s on 4 vCPUs (Intel Xeon).", "r²SCAN relaxation (4 atoms, 2,916 k-points, 4 steps): 13 s on 16 vCPUs (AMD EPYC).", "r²SCAN single point with band energies, 3 runs (4 atoms, 500 k-points): from 6 s (bands at 28 k-points) to 28 s (bands at 300 k-points) on 4 vCPUs, summing to 46 s.", "r²SCAN single point with band energies (4 atoms, 500 k-points, bands at 970 k-points): 12 s on 16 vCPUs (AMD EPYC).", "r²SCAN single point with density of states (4 atoms, 1,728 k-points): 27 s on 4 vCPUs (Intel Xeon).", "r²SCAN+SOC single point with density of states (4 atoms, 1,728 k-points): 18 s on 16 vCPUs (AMD EPYC).", "r²SCAN+SOC single point with band energies (4 atoms, 1,728 k-points, bands at 10 k-points): 13 s on 16 vCPUs (AMD EPYC).", "Together these used 25 vCPU-minutes."]}}